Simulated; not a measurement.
{"series": "A molecule breaks one of a surface atom's bonds (the etchant: Cl₂; the proton's relay: none; the surface: α-cristobalite SiO₂(101) with 4.9 F per nm²; the site: 1; the atom's end groups at first: F; the kind of bond: one to the solid; the earlier steps' gas: HF)", "what_changes": "the number of earlier steps on that atom", "about": "These values are gathered from the members' own records, and the series may have further members that aren't given here. A pair of members is compared in the methods that have both. The methods disagree on it if two put it in opposite orders, each by more than any stated margin, and it's otherwise too close to tell if one is within that margin. Signs are counted likewise. A percentage is null where the mean size is within the margin. Agreement between methods doesn't show that they're right.", "quantities": [{"quantity": "the adsorption energy, in eV", "methods_and_checks": ["Plane-wave PAW DFT on slabs in VASP 6.6.1, with no zero-point terms. A learned potential proposed the structures, r²SCAN+rVV10 converged them, and any other method is a single point on those. Where 17 saddles from the same search were set against experiments, mostly for small molecules on silicon and metals, r²SCAN+rVV10's energy from the gas was off by 0.38 eV on average (70% of their mean size), and too low in 16. Against seven measured activation energies of eliminations from silanes, halodisilanes and germanes in the gas, r²SCAN+rVV10 with zero-point terms was off by 0.18 eV on average (8%), and missed our mark on the changes between like reactions (0.28 eV off, or about 100% of their mean size). On those molecules ωB97M-V (7%) and CCSD(T) (5%) met our marks. The highest step of one atom's removal didn't predict the measured activation energies of eight whole etches of Si and SiO₂, and missed our mark. Three of those, all by halogens or their atoms, had a stage for which no path to a stable product was found, and the other five were off by 0.8 eV on average (about 80%). These checks, and any counts of repeated searches, are from calculations in our DFT code, another code. The quickest 26 of 28 steps that were searched afresh in both codes had the same sort of outcome, though in one a search found only a part of the path. Their r²SCAN+rVV10 barriers and other energies differed by a mean 0.018 eV (under 2%), and by at most 0.05 eV but for two reaction energies (0.13 and 0.28 eV), whose searches probably found different products. The other 2 weren't compared. RPBE has no dispersion term, so can put a state that dispersion binds, as it does a large adsorbed molecule, far too high. The methods' agreement is therefore also counted without it. A value “on a cluster” is a hybrid's on the slab, corrected to the named method on a cluster that is cut from it, and so isn't independent of that hybrid's."], "members": [{"member": "0, (*O)₃SiF, bond to *O (a back bond)", "note": "Its own record lists a doubt.", "r²SCAN+rVV10": -0.28, "CCSD(T) on a cluster": -0.24, "HSE06-D3(BJ)": -0.25, "rev-vdW-DF2": -0.23, "RPBE": 0.19, "ωB97M-V on a cluster": -0.25}, {"member": "1, (*O)₂SiF₂, bond to *O (a back bond)", "note": "Its own record lists a doubt.", "r²SCAN+rVV10": -0.28, "CCSD(T) on a cluster": -0.26, "HSE06-D3(BJ)": -0.27, "rev-vdW-DF2": -0.23, "RPBE": 0.17, "ωB97M-V on a cluster": -0.26}], "agreement": {"margin": 0.03, "all methods but CCSD(T) on a cluster and RPBE and ωB97M-V on a cluster": {"on_each_member's_sign": {"agree": 2, "disagree": 0}, "on_each_pair's_order": {"agree": 0, "disagree": 0, "too_close_to_tell": 1}}, "all methods": {"on_each_member's_sign": {"agree": 0, "disagree": 2}, "on_each_pair's_order": {"agree": 0, "disagree": 0, "too_close_to_tell": 1}}, "HSE06-D3(BJ) against r²SCAN+rVV10": {"on_each_member's_sign": {"agree": 2, "disagree": 0}, "on_each_pair's_order": {"agree": 0, "disagree": 0, "too_close_to_tell": 1}, "mean_difference": 0.02, "mean_absolute_difference_as_percent_of_the_mean_size": 7.1, "mean_absolute_difference_in_changes_between_members_as_percent_of_their_mean_size": null}, "rev-vdW-DF2 against r²SCAN+rVV10": {"on_each_member's_sign": {"agree": 2, "disagree": 0}, "on_each_pair's_order": {"agree": 0, "disagree": 0, "too_close_to_tell": 1}, "mean_difference": 0.05, "mean_absolute_difference_as_percent_of_the_mean_size": 17.9, "mean_absolute_difference_in_changes_between_members_as_percent_of_their_mean_size": null}, "CCSD(T) on a cluster against r²SCAN+rVV10": {"on_each_member's_sign": {"agree": 2, "disagree": 0}, "on_each_pair's_order": {"agree": 0, "disagree": 0, "too_close_to_tell": 1}, "mean_difference": 0.03, "mean_absolute_difference_as_percent_of_the_mean_size": 10.7, "mean_absolute_difference_in_changes_between_members_as_percent_of_their_mean_size": null}, "RPBE against r²SCAN+rVV10": {"on_each_member's_sign": {"agree": 0, "disagree": 2}, "on_each_pair's_order": {"agree": 0, "disagree": 0, "too_close_to_tell": 1}, "mean_difference": 0.46, "mean_absolute_difference_as_percent_of_the_mean_size": 164.3, "mean_absolute_difference_in_changes_between_members_as_percent_of_their_mean_size": null}, "ωB97M-V on a cluster against r²SCAN+rVV10": {"on_each_member's_sign": {"agree": 2, "disagree": 0}, "on_each_pair's_order": {"agree": 0, "disagree": 0, "too_close_to_tell": 1}, "mean_difference": 0.025, "mean_absolute_difference_as_percent_of_the_mean_size": 8.9, "mean_absolute_difference_in_changes_between_members_as_percent_of_their_mean_size": null}}}, {"quantity": "the reaction energy, in eV", "methods_and_checks": ["Plane-wave PAW DFT on slabs in VASP 6.6.1, with no zero-point terms. A learned potential proposed the structures, r²SCAN+rVV10 converged them, and any other method is a single point on those. Where 17 saddles from the same search were set against experiments, mostly for small molecules on silicon and metals, r²SCAN+rVV10's energy from the gas was off by 0.38 eV on average (70% of their mean size), and too low in 16. Against seven measured activation energies of eliminations from silanes, halodisilanes and germanes in the gas, r²SCAN+rVV10 with zero-point terms was off by 0.18 eV on average (8%), and missed our mark on the changes between like reactions (0.28 eV off, or about 100% of their mean size). On those molecules ωB97M-V (7%) and CCSD(T) (5%) met our marks. The highest step of one atom's removal didn't predict the measured activation energies of eight whole etches of Si and SiO₂, and missed our mark. Three of those, all by halogens or their atoms, had a stage for which no path to a stable product was found, and the other five were off by 0.8 eV on average (about 80%). These checks, and any counts of repeated searches, are from calculations in our DFT code, another code. The quickest 26 of 28 steps that were searched afresh in both codes had the same sort of outcome, though in one a search found only a part of the path. Their r²SCAN+rVV10 barriers and other energies differed by a mean 0.018 eV (under 2%), and by at most 0.05 eV but for two reaction energies (0.13 and 0.28 eV), whose searches probably found different products. The other 2 weren't compared. RPBE has no dispersion term, so can put a state that dispersion binds, as it does a large adsorbed molecule, far too high. The methods' agreement is therefore also counted without it. A value “on a cluster” is a hybrid's on the slab, corrected to the named method on a cluster that is cut from it, and so isn't independent of that hybrid's."], "members": [{"member": "0, (*O)₃SiF, bond to *O (a back bond)", "note": "Its own record lists a doubt. It's to the lowest product found, which is at another bond or site than the path. The path's own is +1.86 eV in r²SCAN+rVV10.", "r²SCAN+rVV10": 1.52, "HSE06-D3(BJ)": 1.71, "rev-vdW-DF2": 1.58, "RPBE": 2.43}, {"member": "1, (*O)₂SiF₂, bond to *O (a back bond)", "note": "Its own record lists a doubt. It's to the lowest product found. The path's own is +0.99 eV in r²SCAN+rVV10.", "r²SCAN+rVV10": 0.94, "HSE06-D3(BJ)": 1.06, "rev-vdW-DF2": 0.95, "RPBE": 1.52}], "agreement": {"margin": 0.03, "all methods but RPBE": {"on_each_member's_sign": {"agree": 2, "disagree": 0}, "on_each_pair's_order": {"agree": 1, "disagree": 0}}, "all methods": {"on_each_member's_sign": {"agree": 2, "disagree": 0}, "on_each_pair's_order": {"agree": 1, "disagree": 0}}, "HSE06-D3(BJ) against r²SCAN+rVV10": {"on_each_member's_sign": {"agree": 2, "disagree": 0}, "on_each_pair's_order": {"agree": 1, "disagree": 0}, "mean_difference": 0.155, "mean_absolute_difference_as_percent_of_the_mean_size": 12.6, "mean_absolute_difference_in_changes_between_members_as_percent_of_their_mean_size": 12.1}, "rev-vdW-DF2 against r²SCAN+rVV10": {"on_each_member's_sign": {"agree": 2, "disagree": 0}, "on_each_pair's_order": {"agree": 1, "disagree": 0}, "mean_difference": 0.035, "mean_absolute_difference_as_percent_of_the_mean_size": 2.8, "mean_absolute_difference_in_changes_between_members_as_percent_of_their_mean_size": 8.6}, "RPBE against r²SCAN+rVV10": {"on_each_member's_sign": {"agree": 2, "disagree": 0}, "on_each_pair's_order": {"agree": 1, "disagree": 0}, "mean_difference": 0.745, "mean_absolute_difference_as_percent_of_the_mean_size": 60.6, "mean_absolute_difference_in_changes_between_members_as_percent_of_their_mean_size": 56.9}}}]}